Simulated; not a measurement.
{"formula": "Rh3IrCu", "space_group": "P-1", "property": "optical response and colour of a metal", "method": {"name": "r²SCAN", "program": "dft", "known_error": "In our tests on 21 metals, its reflectance near 633 nm missed the measured one by 4 percentage points in the median, but by 19 to 28 in copper, TiN and AuAl₂, and in an earlier test by 38 in VN."}, "notes": ["The spectrum is that of independent particles, without local fields or spin–orbit coupling. The free electrons' damping isn't calculated, but taken as 0.1 eV. The transitions between bands are smeared by 0.1 eV, and their lifetimes, which would smooth peaks and dips, are left out.", "A reflectance is a flat surface's at normal incidence, and the colour is that of its mirror reflection in daylight. They and ε are means over polarisations. The film is free-standing and has that mean ε, and the sunlight is AM1.5G. The sphere is far smaller than the wavelength, and a value for a range is a mean over photon energy.", "r²SCAN puts the filled d bands of Cu too high, so any transitions from them begin too low, in a true metal by some tenths of an eV.", "The lowest plasmon is taken as the first energy at which ε₁ rises through zero with an ε₂ under 2, or under 5 if that zero is sharp."], "values": {"unscreened_plasma_energy_of_free_electrons_eV": 4.01, "least_unscreened_plasma_energy_over_polarisations_eV": 3.42, "polarisation_of_plasmon_and_onset": "in the direction in which the crystal conducts best", "lowest_plasmon_eV": null, "interband_onset_eV": null, "reflectance_percent": {"450 nm": 74, "550 nm": 79, "633 nm": 80, "650 nm": 80}, "permittivity_at_633_nm": {"ε1": -33, "ε2": 34}, "interband_ε2": {"0.5 eV": 218, "0.75 eV": 159, "1 eV": 123, "1.25 eV": 91, "1.5 eV": 62, "2 eV": 32, "3 eV": 16, "5 eV": 4.8}, "plasmonic_quality_−ε1/ε2_at_633_nm": 0.98, "colour_CIELAB": {"L*": 91, "a*": 0, "b*": 3, "C*": 3}, "sunlight_absorbed_by_an_opaque_piece_percent": 20, "daylight_through_a_10_nm_film_percent": 11, "width_of_hyperbolic_range_eV": 0.0, "absorption_of_a_small_sphere_in_water_um2_per_um3": {"400 to 700 nm": 7.6, "700 to 1350 nm": 1.5}, "mean_interband_ε2_from_800_to_2500_nm": 124}, "structure": {"cell": {"a": 4.618, "b": 5.345, "c": 5.982, "alpha": 103.05, "beta": 97.22, "gamma": 106.76}, "sites": [["Rh", "2i", 0.0021, 0.2533, 0.003], ["Rh", "2i", 0.2012, 0.6469, 0.3987], ["Rh", "2i", 0.399, 0.0457, 0.7972], ["Ir", "2i", 0.1915, 0.1439, 0.3975], ["Cu", "2i", 0.4029, 0.5484, 0.8019]], "relaxed_in": "r²SCAN", "starting_structure": "a calculated one from the Alexandria database"}, "ground_state": {"method": "r²SCAN", "program": "dft", "energy_above_hull_meV_per_atom": 47, "magnetic_order": "none"}, "notes_on_the_results": {"notes": ["The free electrons' plasma energy is 4.01 eV (4.9 at 3° from b, 3.6 at 42° from c and 3.4 at 32° from a). The plasmon is given for light polarised in the direction in which the crystal conducts best. That polarisation's ε₁ first rises through zero at 8.89 eV, but with an ε₂ of 2.3 that is too damped to count as a plasmon. With such a loss a zero counts only if its width is under a fifth of its energy, and this one's width is 5.99 eV. That polarisation has no plasmon up to 24 eV.", "For light polarised in the direction in which the crystal conducts best, the ε₂ of the transitions between bands is already over 1 at 0.3 eV, the lowest energy that is looked at, so no onset is given.", "The absorption of a small sphere of it in water has no strong, clear peak between 0.5 and 5 eV, but rises to 90 μm² per μm³ by 5 eV. The sphere's plasmon needs ε₁ near −3.5 and a small ε₂.", "From 0.3 eV, the lowest energy that is looked at, to 0.88 eV, ε₁ is negative for one polarisation and positive for another. But to count as hyperbolic it has to be larger in size than ε₂ in both, and no such range is 0.05 eV wide. Within that stretch it comes nearest at 0.61 eV, where ε is −92 + 194i at 9° from b and 15 + 168i at 10° from a."]}, "run_times": {"this_property": ["r²SCAN single point with independent-particle optics (10 atoms, 480 k-points, 172 bands, k·p interpolation between the k-points): 87 s on 16 vCPUs (AMD EPYC)."]}}